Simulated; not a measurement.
{"formula": "CaGa2As2", "space_group": "P6_3/mmc", "property": "point defect", "of": {"defect": "Ca vacancy"}, "method": {"name": "HSE06 supercell at one k-point, with the atoms held where r²SCAN left them after a search in PBEsol, and corrected for its size", "program": "VASP 6.6.1, with our DFT code for the band gap and the permittivities, and pydefect 0.10.1 for the correction"}, "notes": ["VASP then ran HSE06 on one of the defect's structures and on the perfect cell, with the atoms held. Those are the states that were stable in r²SCAN or might become so, and the hybrid hasn't tested any other charge. The valence-band top is the perfect cell's highest level, moved by r²SCAN's step from its k-point to the true top, and the gap of 0.5 eV is HSE06's by our DFT code."], "caution": "Some of these results are doubtful; see the notes after them.", "values": {"host_band_gap_eV": 0.48, "stable_charges": null, "transition_levels": [{"charges": "0/-1", "above_valence_band_eV": null, "below_conduction_band_eV": null}, {"charges": "-1/-2", "above_valence_band_eV": null, "below_conduction_band_eV": null}]}, "structure": {"cell": {"a": 3.975, "c": 16.729}, "sites": [["Ca", "2a", 0, 0, 0], ["Ga", "4f", "1/3", "2/3", 0.1769], ["As", "4f", "1/3", "2/3", 0.6153]], "relaxed_in": "r²SCAN", "starting_structure": "a guess, made by putting other elements into another crystal's structure, and relaxing or resizing it with learned potentials"}, "ground_state": {"method": "r²SCAN", "program": "our DFT code", "energy_above_hull_meV_per_atom": 0, "magnetic_order": "none"}, "notes_on_the_results": {"notes": ["Charges from +2 to −2 were calculated, in a supercell of 70 atoms whose images lie 10.5 Å apart. There, at one mean-value k-point, away from Γ, VASP relaxed eleven defect structures with PBEsol, and then, with r²SCAN, the best at each charge that the defect held. A relaxation stops, often at its first step in the second functional, once it is predicted to gain under 4 meV more in the first or 8 meV in the second, and that gain is counted. One that runs out of steps may have up to 50 meV left. The size correction (after Kumagai and Oba) uses a static permittivity of 16 to 20 by axis, from our DFT code's perturbation theory with r²SCAN. That functional gives this crystal a direct gap of only 0.44 eV, so the permittivity is a rough one, from a coarse k-mesh that avoids the points of high symmetry.", "As the Fermi level rises through the gap, the defect's charge seems to go from 0 to −1, then −2. (0/−1) isn't settled: at a charge of 0, a further hole may well be held like the one before it, but this method can't show by how much. (−1/−2) isn't settled: at a charge of −1, its hole might trap itself in so polar a crystal, and no distortion that would trap it was calculated. It isn't known whether the defect can turn positive.", "Counting from the valence-band top, the study from r²SCAN's energies, in the same gap, has (0/−1) not settled; (−1/−2) not settled. Not all of that study's levels are settled.", "At a charge of −2, its 6 nearest As (at first 3.00 Å away) move about 0.05 Å inwards.", "The study in r²SCAN has these doubts, which the hybrid hasn't tested. Two or more of the vacancy's holes can bond the anions around it in many ways, and the search began from few of those. In our tests on cations' vacancies a wider one lowered some states by over 1 eV, and changed the stable charges of 25 of 38, mostly by adding a positive one low in the gap. So at the charges that hold that many holes the energy may be too high, and a stable charge or a level may be missing or wrong.", "The remaining notes are on the crystal's structure and ground state.", "In r²SCAN, a gap as narrow as this crystal's is often half the real one, or less."], "on_the_method": {"known_error": "This sort of defect wasn't checked systematically, but donors' levels deeper than 0.1 eV were 0.3 eV from measured ones on average, and anion vacancies' 0.5 eV."}}, "run_times": {"this_property": ["Our DFT code, r²SCAN single point (10 atoms, 72 k-points): 11 s on 4 vCPUs (Intel Xeon).", "Our DFT code, HSE06 single point with band energies, 2 runs (10 atoms, 98 k-points): 47 s (bands at 1 k-point) and 58 s (bands at 3 k-points) on 16 vCPUs (AMD EPYC).", "Our DFT code, r²SCAN single point with band energies (10 atoms, 128 k-points, bands at 4 k-points): 11 s on 4 vCPUs (Intel Xeon).", "Our DFT code, r²SCAN DFPT permittivity and Born charges with their ground state (10 atoms, 72 k-points): 87 s on 16 vCPUs (AMD EPYC).", "Our DFT code, r²SCAN DFPT Γ-point phonons with their ground state (10 atoms, 72 k-points): 12 min on 16 vCPUs (Intel Xeon).", "pydefect, finite-size charge corrections, 10 runs: 2 to 3 s each on 4 vCPUs, summing to 27 s.", "Its runs, timed or not, include those on the perfect crystal, and the semilocal search for the defect's structures."]}}